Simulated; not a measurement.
{"series": "Ir(EtCp)(chd)* (EtCp is ethylcyclopentadienyl, C7H9) (chd is 1,3-cyclohexadiene, C6H8), on the clean faces of conductors", "what_changes": "the face", "about": "These values are gathered from the members' own records, and the series may have further members that aren't given here. A pair of members is compared in the methods that have both. The methods disagree on it if two put it in opposite orders, each by more than any stated margin, and it's otherwise too close to tell if one is within that margin. Signs are counted likewise. A percentage is null where the mean size is within the margin. Agreement between methods doesn't show that they're right.", "quantities": [{"quantity": "the energy of Ir(EtCp)(chd)(g) → Ir(EtCp)(chd)*, in eV", "methods_and_checks": ["Plane-wave PAW DFT. rev-vdW-DF2 made the structures and vibrations, from starts that learned potentials proposed, and r²SCAN+rVV10, optB88-vdW and RPBE are single points on those structures. optB88-vdW is close kin to rev-vdW-DF2, so their agreement shows little, and RPBE has no dispersion, so it binds large fragments too weakly. A star marks what is adsorbed. Each fragment is alone in its cell on a clean face, where a film that grows is crowded and rough. Energies are electronic, with no zero-point energy unless they say so. Against 9 binding energies of H, O and small molecules on Ru, Rh and Ir, derived from measurements, the mean absolute error was 0.33 eV (29% of the mean size) in rev-vdW-DF2, 0.49 (43%) in r²SCAN+rVV10, 0.33 (29%) in optB88-vdW and 0.29 (25%) in RPBE. In rev-vdW-DF2, all of them were too strong. RPBE's error is mostly that of NH₃ and two alkanes, which it binds too weakly or not at all. In rev-vdW-DF2, 7 differences between them of over 0.2 eV (0.61 on average) were 25% off, and 100% had the right sign. So rev-vdW-DF2 missed our pass mark (0.2 eV and 25%, with differences under 50% off and 85% right in sign). Trends between faces are barely tested. No measured case had a halogen, a precursor or a large ligand, or was on Mo or a compound. In all 26 whole reactions that were checked against tabulated enthalpies (of metal halides, carbonyls and RuO₄), all four methods put the way from the gaseous precursor to the film too far uphill, by a mean 1.6 to 1.9 eV a molecule (47% to 57% of the mean size). Their spread doesn't show this error, and how it's shared among the steps is unknown."], "members": [{"member": "Ir(100)", "rev-vdW-DF2": -1.62, "r²SCAN+rVV10": -1.98, "optB88-vdW": -1.7, "RPBE": 0.07}, {"member": "Ir(111)", "rev-vdW-DF2": -1.29, "r²SCAN+rVV10": -1.71, "optB88-vdW": -1.39, "RPBE": 0.55}, {"member": "Ir(211)", "note": "It has a ring that lies on the slab, and holds its Ir by only one carbon, so it's well on the way to splitting.", "rev-vdW-DF2": -4.97, "r²SCAN+rVV10": -5.69, "optB88-vdW": -4.84, "RPBE": -1.91}], "agreement": {"margin": 0.05, "all methods but RPBE": {"on_each_member's_sign": {"agree": 3, "disagree": 0}, "on_each_pair's_order": {"agree": 3, "disagree": 0}}, "all methods": {"on_each_member's_sign": {"agree": 1, "disagree": 2}, "on_each_pair's_order": {"agree": 3, "disagree": 0}}, "r²SCAN+rVV10 against rev-vdW-DF2": {"on_each_member's_sign": {"agree": 3, "disagree": 0}, "on_each_pair's_order": {"agree": 3, "disagree": 0}, "mean_difference": -0.5, "mean_absolute_difference_as_percent_of_the_mean_size": 19.0, "mean_absolute_difference_in_changes_between_members_as_percent_of_their_mean_size": 9.8}, "optB88-vdW against rev-vdW-DF2": {"on_each_member's_sign": {"agree": 3, "disagree": 0}, "on_each_pair's_order": {"agree": 3, "disagree": 0}, "mean_difference": -0.0167, "mean_absolute_difference_as_percent_of_the_mean_size": 3.9, "mean_absolute_difference_in_changes_between_members_as_percent_of_their_mean_size": 6.2}, "RPBE against rev-vdW-DF2": {"on_each_member's_sign": {"agree": 1, "disagree": 2}, "on_each_pair's_order": {"agree": 3, "disagree": 0}, "mean_difference": 2.2, "mean_absolute_difference_as_percent_of_the_mean_size": 83.6, "mean_absolute_difference_in_changes_between_members_as_percent_of_their_mean_size": 37.2}}}]}